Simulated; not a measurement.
{"formula": "CuRuBr6", "space_group": "C2/m", "property": "relaxed structure and formation energy", "method": {"name": "r²SCAN+rVV10", "program": "dft", "known_error": "On layered crystals in our tests, it missed measured formation enthalpies by 0.08 eV per atom and volumes by 1.9% on average. Its competing phases and elements may have used any of our builds. Put on one zero, their energies agreed within 0.13 meV per atom in nine of ten, but about one magnetic run in fifty ended in another state."}, "notes": ["The hull is built from a list of measured and predicted phases of these elements, in the same method. Most of those were relaxed by a learned potential and then loosely by DFT, which in a few left the potential's cell as it was.", "In our tests the cohesive energies of 22 transition metals missed by 0.4 eV per atom on average, and a compound carries its elements' errors in proportion.", "A label such as Br1 counts that element's sites, in the structure's order.", "The formation energy is relative to fcc Cu, hcp Ru and solid Br₂.", "Our list of phases has no other structure of this formula, so none was compared.", "r²SCAN binds monovalent Cu in halides too weakly against divalent Cu and the metal, by 0.3 to 0.5 eV for each Cu atom in our tests against measurement. So it makes the real CuCl, CuBr and CuI unstable, and halides with less Cu too stable.", "Its gap is called direct or indirect in the zone of the magnetic cell, which is 4 times as large as the crystal's primitive cell and folds its bands.", "Without a U, the gap in r²SCAN+rVV10 of a compound with moments on an open d shell can be several times too narrow.", "The calculation leaves out spin–orbit coupling, which is strong on Ru, and can change or remove the moments, and with them the order and any gap.", "r²SCAN+rVV10 can choose the wrong magnetic order, or give one to a crystal that really has none."], "structure": {"cell": {"a": 6.542, "b": 10.814, "c": 7.188, "beta": 123.1}, "sites": [["Cu", "2a", 0, 0, 0], ["Ru", "2c", 0, 0, 0.5], ["Br", "4i", 0.4417, 0, 0.7205], ["Br", "8j", 0.0026, 0.156, 0.2422]], "relaxed_in": "r²SCAN+rVV10", "before_relaxation": {"source": "a calculated one from the Alexandria database", "space_group": "C2/m", "cell": {"a": 7.461, "b": 11.597, "c": 7.31, "beta": 119.13}, "sites": [["Cu", "2a", 0, 0, 0], ["Ru", "2c", 0, 0, 0.5], ["Br", "4i", 0.3721, 0, 0.6855], ["Br", "8j", 0.0006, 0.1453, 0.2393]]}}, "values": {"formation_energy_eV_per_atom": -0.37, "energy_above_hull_meV_per_atom": 3, "cohesive_energy_eV_per_atom": 2.83, "band_gap_eV": 0.68, "gap_is_direct": false, "least_direct_gap_eV": 0.73, "density_g_per_cm3": 5.02, "volume_Å3_per_atom": 26.62, "magnetic_order": "antiferromagnetic", "kind_of_order_is_decided_in_this_method": true, "net_moment_μB_per_formula_unit": 0.0, "dimensions_of_bonding": 2, "is_polar": false, "nearest_neighbours_Å": {"Cu–Br": 2.42, "Ru–Br": 2.42}, "neighbours": {"Cu": "6 Br (4 at 2.42 and 2 at 3.06 Å) [CuBr₆ octahedron, uneven bonds]", "Ru": "6 Br (2 at 2.42 and 4 at 2.51 Å) [RuBr₆ octahedron, angles 84 to 96°]", "Br1": "1 Ru at 2.42 Å and 1 Cu at 3.06 Å (Ru–Br–Cu 180°)", "Br2": "1 Cu at 2.42 Å and 1 Ru at 2.51 Å (Cu–Br–Ru 94°)"}, "shortest_distances_of_other_pairs_Å": {"Cu–Ru": 3.59}, "lowest_mixture_of_other_formulas": [{"formula": "RuBr4", "space_group": "Pbca", "share_of_atoms": 0.625, "formation_energy_eV_per_atom": -0.344, "structure_is_by_analogy": true}, {"formula": "CuBr2", "space_group": "C2/m", "share_of_atoms": 0.375, "formation_energy_eV_per_atom": -0.422, "structure_is_from": "the Materials Project"}], "energy_above_that_mixture_meV_per_atom": 3}, "notes_on_the_results": {"notes": ["DFT reaches this structure both by itself and after a learned potential has taken the relaxation's first steps. No distortion of lower symmetry was looked for, except any that an order of spins or orbitals brings, so the crystal may be unstable against one.", "Through its 6 Br, Cu shares edges with 2 Ru, and corners with 2 Ru. Through its 6 Br, Ru shares edges with 2 Cu, and corners with 2 Cu.", "The strongest bonds, judged by their lengths, form layers, and the shortest contact between those is Br–Br at 3.73 Å."]}, "run_times": {"relaxation_and_ground_state": ["The learned potential PET-MAD, first guess at the structure, which DFT may not use (8 atoms): 10 s on 4 vCPUs (AMD EPYC).", "r²SCAN+rVV10 single point, 6 runs (8 atoms): from 11 s (63 k-points, light settings) to 23 s (36 k-points, spin-polarised) on 4 vCPUs (Intel Xeon), summing to 1.8 min.", "r²SCAN+rVV10 single point, 17 runs (spin-polarised): from 5 s (8 atoms, 90 k-points, light settings) to 21 s (8 atoms, 192 k-points) on 16 vCPUs, summing to 2.9 min.", "r²SCAN+rVV10 relaxation, 7 runs (spin-polarised): from 8 s (8 atoms, 36 k-points, 8 steps) to 2.4 min (32 atoms, 48 k-points, 5 steps) on 16 vCPUs, summing to 4.3 min.", "r²SCAN+rVV10 single point with band energies, 3 runs (32 atoms, 48 k-points, spin-polarised): from 78 s (bands at 16 k-points) to 1.9 min (bands at 76 k-points) on 16 vCPUs (Intel Xeon), summing to 4.6 min.", "Together these used 3.3 vCPU-hours."]}}